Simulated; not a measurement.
{"material": "amorphous Si₆₅Al₃₅ oxynitride with 22% N", "nominal_atomic_percent": {"Al": 13.24, "N": 13.68, "O": 48.5, "Si": 24.58}, "how_its_cells_were_made": "The learned potential PET-MAD-S 1.6 cooled 6 melts of about 100 atoms (starting temperature 3800 to 4100 K) at 85 to 90 K/ps, with its pressure corrected to DFT's, to 45% of their starting temperature, and then to 300 K in a few ps. VASP, in r²SCAN+rVV10 without spin, then relaxed each glass's atoms and volume at 0 K. Springs kept the hot anions from pairing. So fast a quench leaves more disorder than a real glass has, and the composition may really crystallise or unmix.", "cell": "Number 2 of 6. One cell's values scatter about the glass's.", "atoms_in_the_cell": {"Al": 14, "N": 14, "O": 50, "Si": 25}, "structure": {"method": "A learned potential's quench, last relaxed in r²SCAN+rVV10 by our DFT code.", "cubic_cell_side_angstrom": 10.669, "positions_angstrom": {"Al": [[1.6, 10.14, 10.32], [4.42, 7.85, 5.5], [6.38, 8.68, 7.99], [9.44, 5.23, 3.51], [4.83, 2.66, 2.93], [4.05, 10.56, 6.93], [6.31, 8.42, 2.98], [6.1, 3.19, 5.95], [3.58, 5.37, 7.66], [1.75, 4.05, 4.04], [8.3, 2.16, 2.04], [9.09, 7.63, 1.53], [0.81, 6.06, 5.66], [4.03, 4.64, 5.35]], "N": [[6.79, 5.2, 0.08], [9.17, 8.59, 4.85], [10.0, 6.46, 6.78], [4.52, 3.65, 6.81], [7.42, 8.15, 6.54], [6.63, 2.47, 7.6], [8.25, 5.99, 4.73], [0.78, 9.88, 3.72], [2.89, 6.89, 8.47], [2.91, 10.63, 2.25], [2.08, 5.07, 2.47], [2.92, 8.94, 9.89], [4.62, 8.82, 7.19], [9.37, 0.95, 3.01]], "O": [[7.46, 0.31, 5.99], [6.7, 9.78, 4.19], [0.18, 4.97, 4.43], [0.8, 2.56, 1.34], [2.25, 4.96, 5.52], [2.37, 9.83, 7.29], [4.28, 6.54, 0.09], [10.33, 6.48, 2.35], [3.21, 2.52, 1.79], [10.65, 9.84, 6.42], [5.14, 5.04, 8.73], [4.13, 0.68, 8.44], [9.68, 9.21, 1.6], [5.27, 0.85, 3.0], [6.25, 7.45, 9.21], [6.9, 10.35, 8.4], [10.15, 3.8, 7.22], [0.99, 2.45, 3.93], [9.54, 2.12, 5.46], [2.41, 4.12, 8.08], [6.91, 5.2, 2.71], [4.96, 0.56, 0.43], [9.48, 4.38, 0.49], [1.11, 7.71, 5.2], [4.66, 4.35, 1.69], [0.76, 0.15, 1.15], [2.08, 7.87, 2.56], [3.72, 3.47, 4.05], [2.54, 1.1, 10.47], [7.62, 7.62, 2.36], [0.87, 1.47, 7.16], [0.42, 2.92, 9.57], [0.47, 10.24, 9.04], [6.42, 2.22, 4.5], [8.48, 5.14, 8.73], [5.14, 9.07, 1.95], [6.59, 2.84, 1.85], [5.89, 4.72, 4.98], [4.17, 6.27, 6.15], [8.95, 6.91, 10.65], [5.7, 7.22, 4.2], [4.73, 2.74, 9.7], [3.49, 8.95, 4.45], [1.59, 6.79, 0.4], [2.47, 4.3, 10.58], [8.97, 1.94, 0.45], [9.15, 3.44, 3.13], [0.39, 5.42, 9.06], [4.76, 0.57, 5.56], [9.04, 1.34, 7.86]], "Si": [[2.37, 9.3, 3.3], [6.28, 4.43, 1.46], [5.28, 3.34, 8.27], [1.44, 4.19, 9.3], [10.37, 10.36, 2.42], [6.0, 0.63, 4.57], [5.63, 6.16, 9.88], [7.83, 9.42, 5.48], [7.47, 0.98, 7.64], [10.23, 2.9, 0.28], [4.54, 10.52, 1.83], [1.99, 1.35, 1.45], [8.49, 5.43, 10.34], [1.34, 6.53, 2.0], [4.12, 1.25, 9.9], [2.88, 7.23, 10.17], [3.21, 8.54, 8.21], [10.07, 2.21, 3.94], [8.73, 7.16, 5.88], [10.1, 2.22, 6.98], [6.7, 5.87, 4.18], [0.86, 10.55, 7.54], [9.89, 5.25, 7.93], [0.14, 8.99, 5.04], [3.0, 4.17, 1.41]]}}, "density": {"method": "The volume that VASP's r²SCAN+rVV10 gave after the learned potential's quench.", "known_error": "It was 4% from the measured density (root mean square) in 45 oxide glasses and dense films.", "g_per_cm3": 2.84}, "thermal_conductivity": {"method": "Calculated by the harmonic theory of Allen and Feldman, in r²SCAN+rVV10 without spin, by our plane-wave PAW DFT code. That relaxed the cell's atoms again at its volume, to 0.003 eV/Å, and found its force constants by perturbation theory, at 500 eV and Γ. They were interpolated to 4×4×4 wavevectors, with the long-ranged forces of the Born charges. A mode's diffusivity sums its couplings to the others by the heat flux, and we gave that sum's delta function a Gaussian's standard deviation of 1.6 meV, which is four spacings of the lower half of the modes. The modes have Bose–Einstein statistics, and the structure is frozen at every temperature. Anharmonicity, the long free paths of sound waves, any electrons' heat and a film's interfaces are left out.", "known_error": "It usually reads low, and it failed its check on films. For about 55 bulk oxide glasses at room temperature, it gave a median 0.8 of the measured value, and 0.65 to 1.1 for eight in ten. About a quarter of those were measured as diffusivities, which we multiplied by our own heat capacities. For 19 oxide and nitride films the median was 0.8 too, but that range was 0.5 to 1.6, and it predicted the changes between one laboratory's films no better than assuming none. In–Zn and In–Ga–Zn oxides read 0.45 to 0.75, and no oxide of Hf or Zr could be checked. Other temperatures are nearly unchecked, and the cold values can be much lower still, as Si₃N₄'s was at 100 K.", "at_300_k_w_per_m_k": 1.15, "along_x_y_and_z_at_300_k_w_per_m_k": [1.1, 1.23, 1.12], "by_temperature_w_per_m_k": {"100 K": 0.47, "150 K": 0.717, "200 K": 0.904, "250 K": 1.04, "300 K": 1.15, "400 K": 1.29, "500 K": 1.37, "600 K": 1.43}}, "dielectric_response": {"method": "Perturbation theory in r²SCAN+rVV10 by our DFT code, on a shifted 2×2×2 mesh, with the ions' part from the harmonic modes at Γ. One soft mode can dominate that part in a cell.", "known_error": "These weren't themselves checked against measurements. In 356 oxide cells both constants were a median 2% above those of a method in VASP, whose static constant erred by about 25% against measured oxides. That one was 1.6 to 1.8 times too high for five of nine films with much La or Zr, and only 0.4 to 0.6 of the four highest measured constants, those of Nb₂O₅, SrTa₂O₆, LaLuO₃ and a bismuth borate.", "electronic_dielectric_constant": 2.85, "static_dielectric_constant": 7.17, "mean_born_charges_e": {"Al": 2.76, "N": -2.08, "O": -1.81, "Si": 3.24}}, "run_times": ["r²SCAN+rVV10 relaxation, perturbation theory with a field and Allen–Feldman sums in our DFT code (103 atoms): 396 s on 16 vCPUs (AMD EPYC)."]}